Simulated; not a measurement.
{"formula": "NiInGe", "space_group": "F-43m", "property": "relaxed structure and formation energy", "method": {"name": "r²SCAN", "program": "dft", "known_error": "On alloys and other crystals with few anions or none in our tests, it missed measured formation enthalpies by 0.05 eV per atom and volumes by 1.5% on average. Its competing phases and elements may have used any of our builds. Put on one zero, their energies agreed within 0.13 meV per atom in nine of ten, but about one magnetic run in fifty ended in another state."}, "notes": ["A learned potential took the relaxation's first steps, and DFT finished it. No distortion of lower symmetry was looked for, except any that an order of spins or orbitals brings, so the crystal may be unstable against one.", "The hull is built from a list of measured and predicted phases of these elements, in the same method. Most of those were relaxed by a learned potential and then loosely by DFT, which in a few left the potential's cell as it was.", "In our tests the cohesive energies of 22 transition metals missed by 0.4 eV per atom on average, and a compound carries its elements' errors in proportion.", "The states at the Fermi level are averaged over about 0.1 eV.", "Our list of phases has no other structure of this formula, so none was compared."], "structure": {"cell": {"a": 5.929}, "sites": [["Ni", "4a", 0, 0, 0], ["In", "4c", 0.25, 0.25, 0.25], ["Ge", "4d", 0.75, 0.75, 0.75]], "relaxed_in": "r²SCAN", "before_relaxation": {"source": "a calculated one from the Open Quantum Materials Database", "space_group": "F-43m", "cell": {"a": 6.009}, "sites": [["Ni", "4a", 0, 0, 0], ["In", "4c", 0.25, 0.25, 0.25], ["Ge", "4d", 0.75, 0.75, 0.75]]}}, "values": {"formation_energy_eV_per_atom": -0.133, "energy_above_hull_meV_per_atom": 54, "cohesive_energy_eV_per_atom": 3.78, "band_gap_eV": 0.0, "states_at_fermi_level_per_eV_per_atom": 0.35, "unenhanced_sommerfeld_coefficient_mJ_per_K2_per_mol_of_atoms": 0.82, "density_g_per_cm3": 7.84, "volume_Å3_per_atom": 17.37, "magnetic_order": "none", "dimensions_of_bonding": 3, "is_polar": false, "nearest_neighbours_Å": {"Ni–Ge": 2.57, "Ni–In": 2.57}, "neighbours": {"Ni": "4 In at 2.57 Å and 4 Ge at 2.57 Å", "In": "4 Ni at 2.57 Å and 6 Ge at 2.96 Å", "Ge": "4 Ni at 2.57 Å and 6 In at 2.96 Å"}, "lowest_mixture_of_other_formulas": [{"formula": "Ni3In7", "space_group": "Im-3m", "share_of_atoms": 0.476, "formation_energy_eV_per_atom": -0.183, "structure_is_from": "the Materials Project"}, {"formula": "NiGe", "space_group": "Pnma", "share_of_atoms": 0.381, "formation_energy_eV_per_atom": -0.263, "structure_is_from": "the Materials Project"}, {"formula": "Ge", "share_of_atoms": 0.143}], "energy_above_that_mixture_meV_per_atom": 54}, "notes_on_the_results": {"notes": ["The formation energy is relative to ferromagnetic fcc Ni, tetragonal In and diamond Ge.", "No lower state came from starting with parallel spins."]}, "run_times": {"relaxation_and_ground_state": ["r²SCAN single point, 4 runs (3 atoms): from 5 s (6×6×6 k-mesh, spin-polarised) to 6 s (9×9×9 k-mesh, spin-polarised, light settings) on 4 vCPUs (AMD EPYC), summing to 21 s.", "r²SCAN relaxation, 2 runs (3 atoms, 4 steps): 7 s (9×9×9 k-mesh) and 13 s (16×16×16 k-mesh) on 4 vCPUs (AMD EPYC).", "r²SCAN single point with band energies (3 atoms, 1,024 k-points, bands at 145 k-points): 8 s on 4 vCPUs (AMD EPYC).", "Together these used 3.3 vCPU-minutes."]}}